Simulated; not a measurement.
{"formula": "CeFeGe3", "space_group": "I4mm", "property": "magnetic moments under pressure", "method": {"name": "r²SCAN, from cells of slightly less and more volume with the shape and atoms relaxed, at 0 K", "program": "dft", "known_error": "In our tests of r²SCAN on three strongly magnetic metals, the net moment's fall with pressure was within 12% of the measured one in two of them, but three times too small in YFe₂, and in 29 crystals whose d ln m/d ln V was 1 or more, another meta-GGA found no magnetic order in half, and typically differed by a factor of two in the rest."}, "notes": ["The remaining notes are on the crystal's structure and ground state.", "r²SCAN leaves the 4f electron of trivalent Ce at the Fermi level, which can make an insulator a metal. A partly filled 4f shell has several states in r²SCAN, and a calculation can end in one that is up to 0.1 eV per atom above the lowest. r²SCAN puts the magnetic metals Cr, Fe and Co too low in energy beside many of their compounds, so one that has been made can seem unstable, most of all where that element is among its competing phases.", "r²SCAN can give a metal moments that are too large, or that the real one lacks, and can choose the wrong order."], "caution": "Some of these results are doubtful; see the notes after them.", "structure": {"cell": {"a": 4.32, "c": 9.945}, "sites": [["Ce", "2a", 0, 0, 0], ["Fe", "2a", 0, 0, 0.3273], ["Ge", "2a", 0, 0, 0.5559], ["Ge", "4b", 0, 0.5, 0.2372]], "relaxed_in": "r²SCAN", "starting_structure": "a calculated one from the Materials Project"}, "values": {"log_moment_slope_with_log_volume": 5.02, "hydrostatic_bulk_modulus_GPa": 68.9}, "ground_state": {"method": "r²SCAN", "program": "dft", "energy_above_hull_meV_per_atom": 18, "magnetic_order": "ferrimagnetic"}, "notes_on_the_results": {"notes": ["With 2% less and more volume (steps of 0.02 in ln V), and the shape and atoms relaxed, in the same magnetic order, the pressure changes by +1.37 and −1.39 GPa, which is a bulk modulus of 68.9 GPa. Each 1% of volume changes a by 0.42% and c by 0.17%.", "The integral of the spin density's size, which is 0.60 μB per atom, changes by −11.38% when squeezed and by +8.71% when stretched, so d ln m/d ln V is 5.02. The net moment changes by −0.135 and +0.105 μB per formula unit.", "Its elastic constants didn't settle whether the structure is mechanically stable, and these results are for it with its symmetry kept."]}, "run_times": {"this_property": ["r²SCAN relaxation in a fixed cell, 7 runs (5 atoms, 972 k-points, spin-polarised): from 53 s (2 steps) to 1.7 min (4 steps) on 16 vCPUs (AMD EPYC), summing to 9.0 min."]}}